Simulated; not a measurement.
{"formula": "La4CuO7", "space_group": "C2/m", "property": "magnetic ordering temperature, exchange couplings and magnons", "method": {"name": "r²SCAN linear response, with a classical Monte Carlo", "program": "The DFT code and UppASD 6.0.2", "known_error": "On insulators it came within a fifth of the measured ordering temperature for 10 of 16 in our first test, but within a quarter for only 3 of 11 in a second, where it gave 0.5 to 5 times the measured one."}, "notes": ["The spins are turned slightly, with all the electrons free to relax, and the energy is mapped on E = −Σ J e·e over pairs of unit vectors, so a positive J favours parallel spins.", "The response is on a k-mesh of 60 points, with 252 empty bands and a smearing of 0.05 eV.", "The Curie–Weiss temperature is much rougher than an ordering temperature, and can have the wrong sign where couplings compete.", "A coupling's neighbours are the number of such pairs that an atom of its first site has, on average.", "With the same couplings, quantum spins S would have mean-field and Curie–Weiss temperatures (S + 1)/S times as large as these classical ones.", "On Cu, r²SCAN's magnons are probably too high, as Sr₂CuO₂Cl₂'s are by over half.", "The remaining notes are on the crystal's structure and ground state.", "r²SCAN can choose the wrong magnetic order, or give one to a crystal that really has none."], "caution": "Some of these results are doubtful; see the notes after them.", "structure": {"cell": {"a": 13.371, "b": 4.047, "c": 9.22, "beta": 133.11}, "sites": [["La", "4i", 0.2551, 0, 0.8481], ["La", "4i", 0.4176, 0, 0.6185], ["Cu", "2a", 0, 0, 0], ["O", "2b", 0, 0.5, 0], ["O", "4i", 0.0823, 0, 0.8941], ["O", "4i", 0.2046, 0, 0.5559], ["O", "4i", 0.3669, 0, 0.2988]], "relaxed_in": "r²SCAN", "starting_structure": "a calculated one, made by putting other elements into a structure from the Materials Project or the Crystallography Open Database and relaxing it with the learned potential PET-OMat"}, "values": {"neel_temperature_K": null, "mean_field_temperature_K": 455, "curie_weiss_temperature_K": -342, "model_keeps_the_order": true, "magnon_bandwidth_meV": 490, "fastest_magnon_speed_km_per_s": 300, "mean_spins_with_what_they_induce_μB": {"Cu": 0.54}, "chief_couplings": [{"pair": "Cu–Cu", "distance_Å": 4.05, "neighbours": 2, "spins": "opposed", "J_meV": -51.2}, {"pair": "Cu–Cu", "distance_Å": 8.09, "neighbours": 2, "spins": "parallel", "J_meV": 7.9}, {"pair": "Cu–Cu", "distance_Å": 12.13, "neighbours": 2, "spins": "opposed", "J_meV": -1.6}, {"pair": "Cu–Cu", "distance_Å": 12.13, "neighbours": 4, "spins": "half opposed", "J_meV": 0.0}]}, "ground_state": {"method": "r²SCAN", "program": "dft", "energy_above_hull_meV_per_atom": 0, "magnetic_order": "antiferromagnetic"}, "notes_on_the_results": {"notes": ["In this calculation it is an insulator.", "All of one atom's couplings add up to: Cu +118 meV. In such a sum each counts as positive where it favours this order. The model fades them out between 7 and 14 Å, and each sum is of the faded ones, though the chief couplings are given whole. In the model, parallel spins lie 103 meV per spin above this order, with the structure held.", "This order isn't quite stable in the model, but cooling it in UppASD finds nothing that is lower by a thousandth of its energy.", "In a classical Monte Carlo (UppASD) it orders at 16 K, against 455 K in mean field. Its couplings of over a twentieth of the strongest join the spins only into chains. The Monte Carlo's figure then rests on what little holds the order together, and on the shape of the sample that was simulated, so it isn't given as a value. Whether and where the real crystal orders would also depend on quantum fluctuations and on the anisotropy, which is left out.", "The magnons are from linear spin-wave theory without anisotropy. The long waves' speed in the slowest direction couldn't be settled.", "The remaining notes are on the crystal's structure and ground state.", "Without a U, the gap in r²SCAN of a compound with moments on an open d shell can be several times too narrow."]}, "run_times": {"this_property": ["r²SCAN single point (24 atoms, 48 k-points, spin-polarised, light settings): 26 s on 16 vCPUs (Intel Xeon).", "r²SCAN single point with exchange couplings (24 atoms, 60 k-points, spin-polarised): 9.0 min on 16 vCPUs (Intel Xeon).", "UppASD, classical Heisenberg Monte Carlo temperature scan with the model's ground state and spin waves (2 spins and 58 couplings per cell, supercells of some thousands of spins): 24 s on 16 vCPUs (AMD EPYC).", "Together these used 2.6 vCPU-hours."]}}